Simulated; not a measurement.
{"formula": "YZr2Co9", "space_group": "R-3m", "property": "magnetocrystalline anisotropy and orbital moments", "method": {"name": "r²SCAN with spin–orbit coupling, in the projected form, by second variation, summed by tetrahedra, without the spins' canting", "program": "dft", "known_error": "On 20 ferromagnetic metals in our tests, given their measured structures and orders, it had the measured easy direction for 16 and the anisotropy constant within a factor of two for 10, but another order can reverse its sign. r²SCAN has no unique form for spins that can tilt. On 60 random magnets with small cells, in the DFT code but with smearing, older PAW data and coarser k-meshes, the spin–orbit part in its multicollinear form, which we trust less, differed from the projected form's by a median of 21%, and had the other sign for 6."}, "notes": ["The anisotropy field is 2K/M, the magnetic hardness is √(K/μ₀M²), and the bound on the energy product is for a coercivity as large as that field.", "The anisotropy is for 0 K, and includes the dipolar energy. We haven't tested the orbital moments against measurements.", "An element's sites are numbered as they come in the structure.", "The remaining notes are on the crystal's structure and ground state.", "r²SCAN puts the magnetic metals Cr, Fe and Co too low in energy beside many of their compounds, so one that has been made can seem unstable, most of all where that element is among its competing phases.", "r²SCAN can give a metal moments that are too large, or that the real one lacks, and can choose the wrong order."], "caution": "The crystal's structure or ground state is in some doubt; see the notes after the results.", "structure": {"cell": {"a": 4.904, "c": 23.775}, "sites": [["Y", "3a", 0, 0, 0], ["Zr", "6c", 0, 0, 0.1413], ["Co", "3b", 0, 0, 0.5], ["Co", "6c", 0, 0, 0.3302], ["Co", "18h", 0.1683, 0.8317, 0.2494]], "relaxed_in": "r²SCAN", "starting_structure": "a calculated one from the Alexandria database"}, "values": {"anisotropy_constant_MJ_per_m3": 1.03, "anisotropy_energy_meV_per_magnetic_atom": 0.12, "easy_axis": "c", "direction_is_clear_of_the_k_point_error": true, "anisotropy_field_T": 3.2, "magnetic_hardness_parameter": 1.41, "bound_on_the_energy_product_kJ_per_m3": 130, "spin_magnetisation_T": 0.81, "orbital_moments_μB": {"spins along c": {"Y": -0.025, "Zr": -0.027, "Co1": 0.093, "Co2": 0.123, "Co3": 0.081}, "spins along a": {"Y": -0.016, "Zr": -0.025, "Co1": 0.081, "Co2": 0.082, "Co3": 0.083}}}, "ground_state": {"method": "r²SCAN", "program": "dft", "energy_above_hull_meV_per_atom": 35, "magnetic_order": "ferromagnetic"}, "notes_on_the_results": {"notes": ["Spin–orbit coupling is added to the collinear state by second variation. In r²SCAN the spin moments within atomic spheres are Y −0.23, Zr −0.44, Co1 1.58, Co2 1.79, Co3 1.58 μB. The magnetic atoms are taken to be those of Co1, Co2 and Co3.", "The easy axis is c. Spins at right angles to it, along a, cost 0.118 meV per magnetic atom more, so K = 1.03 MJ/m³, to within about 0.11 from the k-points and how they are summed.", "In meV per magnetic atom, the energy along a less that along c is made of +0.135 from spin–orbit coupling in second variation with smearing, −0.024 from removing the smearing and +0.008 from the dipolar fields between the atoms (without a sample's shape). Half the change in each element's spin–orbit energy is Y +0.012, Zr −0.002, Co +0.122. That splits what two elements cause together equally between them, and would add up to the first part if second order were exact.", "Orbital moments are means over a site's atoms, projected on orthogonalised (Löwdin) atomic orbitals, in second variation, and positive where parallel to the atom's spin.", "The dipolar part is summed over the spin density of the run without spin–orbit coupling. It leaves out each atom's field on itself, taking an atom to be all the points that lie nearest to it.", "In its projected form, r²SCAN sees the spin density only along the direction that is being tested, so a tilt of the spins away from that direction has no exchange field. Symmetry lets the spins cant when they lie along some of these directions. The projected form leaves out the energy of that canting, which can exceed the whole anisotropy, and reverse its sign.", "By the DFT code's own check, the state without spin–orbit coupling may be unstable. No lower one was sought, and it could have another anisotropy.", "The finest k-mesh has 6,912 points. The directions' energies are summed on it by tetrahedra, which have no smearing but converge more slowly with the k-mesh. The density, the spin and orbital moments and the elements' shares have a Gaussian smearing of 0.1 eV. The PAW data and the cutoff, of 561 eV, are the defaults of the DFT code.", "The remaining notes are on the crystal's structure and ground state.", "Learned potentials relaxed some other structures of this formula and put them higher, and DFT didn't calculate them, so one may still be lower."]}, "run_times": {"this_property": ["r²SCAN single point (12 atoms, 256 k-points, spin-polarised): 29 s on 4 vCPUs (Intel Xeon).", "NumPy and SciPy, dipolar sum over the spin density: 8 s on 4 vCPUs (Intel Xeon).", "r²SCAN single point with force-theorem magnetic anisotropy, continued from the converged state, 2 runs (12 atoms, 256 k-points, spin-polarised): 3.8 min (2,048-point k-mesh for the non-self-consistent bands) and 10 min (6,912-point k-mesh for the non-self-consistent bands) on 4 vCPUs (Intel Xeon).", "Together these used 58 vCPU-minutes."]}}